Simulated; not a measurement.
{"formula": "Cs2LiFeH6", "space_group": "P-3m1", "property": "orbital make-up of the electronic states", "method": {"name": "r²SCAN, with Löwdin's projections of the states", "program": "our DFT code", "known_error": "In our tests on 61 crystals, our DFT code and VASP agreed within 0.05 eV on a centre and 1 point on a share nine times in ten, but another choice of orbitals often changes a share by 10 to 60% of itself, and typically moves a centre by 0.1 eV, or by 0.3 for an early metal's d and 0.7 for a metal's p."}, "notes": ["Our DFT code projects the states on free atoms' orbitals, made orthogonal by Löwdin's method, and our own script averages over energy, so counts and shares are approximate.", "A shell's centre is the mean energy of the middle 80% of its filled states, over all its element's atoms, and its marks are the means around their 10% and 90% points. Its count includes its share of the bonds, so a formally empty shell has one too.", "Energies are from the valence-band top, and states are counted down to −12 eV, or −17 for Cs 5p. A shell may have gaps between its marks, so its centre is a mean and needn't be a level. Weight in a distant band can pull a mark far out, and the centre too.", "The shares of the highest filled and the lowest empty state are means over any states that are degenerate with them. Those within 0.3 eV can differ, since a flatter band nearby can outweigh that state.", "The rest of the states lies in shells that aren't named, such as most elements' outer s, or in no orbital, as between the atoms. Most metals' empty p shells aren't projected on, so their neighbours' counts and shares take in part of that weight.", "The empty d shell of Cs isn't projected on, so the other atoms' shares take in part of that weight.", "These states are calculated without spin–orbit coupling, which would split Cs 5p.", "The remaining notes are on the crystal's structure and ground state.", "r²SCAN can choose the wrong magnetic order, or give one to a crystal that really has none."], "caution": "The crystal's structure or ground state is in some doubt; see the notes after the results.", "values": {"filled_shells": {"Cs 5p": {"electrons_per_atom": 6.0, "centre_eV": -9.16, "lower_mark_eV": -9.6, "upper_mark_eV": -8.7}, "Fe 3d": {"electrons_per_atom": 6.8, "centre_eV": -1.56, "lower_mark_eV": -3.5, "upper_mark_eV": -0.1}, "H 1s": {"electrons_per_atom": 1.4, "centre_eV": -3.14, "lower_mark_eV": -5.6, "upper_mark_eV": -2.3}}, "shares_within_0.3_eV_of_the_valence_band_top_percent": {"Fe 3d": 94, "H 1s": 2, "the rest": 4}, "shares_within_0.3_eV_of_the_conduction_band_bottom_percent": {"Fe 3d": 91, "H 1s": 1, "the rest": 9}, "shares_of_the_highest_filled_state_percent": {"Fe 3d": 93, "H 1s": 3, "the rest": 4}, "shares_of_the_lowest_empty_state_percent": {"Fe 3d": 83, "H 1s": 1, "the rest": 16}}, "structure": {"cell": {"a": 6.173, "c": 4.833}, "sites": [["Cs", "2d", "1/3", "2/3", 0.2396], ["Li", "1a", 0, 0, 0], ["Fe", "1b", 0, 0, 0.5], ["H", "6i", 0.1211, 0.8789, 0.6992]], "relaxed_in": "r²SCAN", "starting_structure": "a calculated one, made by putting other elements into a structure from the Materials Project or the Crystallography Open Database and relaxing it with the learned potential PET-OMat"}, "ground_state": {"method": "r²SCAN", "program": "our DFT code", "energy_above_hull_meV_per_atom": 0, "magnetic_order": "antiferromagnetic"}, "notes_on_the_results": {"notes": ["The highest energy at which Cs 5p holds most of the states is −8.77 eV, and the next band begins 2.50 eV above that.", "The remaining notes are on the crystal's structure and ground state.", "In its magnetic order, a distortion strains the crystal by up to 0.3% and shifts atoms by up to 0.03 Å, which is averaged out in the structure that is given.", "Without a U, the gap in r²SCAN of a compound with moments on an open d shell can be several times too narrow."]}, "run_times": {"this_property": ["Our DFT code, r²SCAN single point with density of states (20 atoms, 5×5×5 k-mesh, 11×11×11 k-mesh for the density of states, spin-polarised): 41 s on 16 vCPUs (AMD EPYC)."]}}